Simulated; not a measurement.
{"formula": "CrSe3", "space_group": "P2_1/m", "property": "effective masses", "method": {"name": "r²SCAN+rVV10 without spin–orbit coupling or phonons, as the bare bands' conductivity masses, averaged over each edge's carriers at 300 K", "program": "The DFT code and BoltzTraP2 26.3.1", "known_error": "Our tests don't cover masses that fail their checks, or that are from a gap under 0.1 eV."}, "notes": ["Carrier masses, by BoltzTraP2 on the DFT code's bands in r²SCAN+rVV10 without spin–orbit coupling, whose gap is 0.05 eV. They are averaged over the carriers in all of a band edge's valleys at 300 K, with one relaxation time. The figures in these notes are only a guide, and aren't given as values.", "Values are capped at 50 mₑ. A heavier mass is only rough, and the interpolation's noise can make it far too light.", "The remaining notes are on the crystal's structure and ground state.", "r²SCAN+rVV10 can choose the wrong magnetic order, or give one to a crystal that really has none."], "caution": "Some of these results are doubtful; see the notes after them.", "values": {"electron_mass_mₑ": null, "hole_mass_mₑ": null}, "structure": {"cell": {"a": 6.919, "b": 3.477, "c": 7.61, "beta": 96.18}, "sites": [["Cr", "2e", 0.2029, 0.25, 0.1419], ["Se", "2e", 0.5377, 0.25, 0.7392], ["Se", "2e", 0.8369, 0.25, 0.0944], ["Se", "2e", 0.8294, 0.25, 0.6175]], "relaxed_in": "r²SCAN+rVV10", "starting_structure": "a calculated one from the Open Quantum Materials Database"}, "ground_state": {"method": "r²SCAN+rVV10", "program": "dft", "energy_above_hull_meV_per_atom": 106, "magnetic_order": "antiferromagnetic", "kind_of_order_is_decided_in_this_method": false}, "notes_on_the_results": {"notes": ["Electrons: 0.69 mₑ along b, 4.43 at 15° from [101] and 6.58 at 9° from [10−1], with a harmonic mean of 1.64. Their density-of-states mass, with all bands and valleys, is 4.44 mₑ. At the edge's own wavevector, the next band of its spin lies 0.23 eV higher. Among the states within 0.1 eV of the edge, that vertical distance falls to about 0.08 eV.", "Holes: 0.20 mₑ along b, 1.93 along a and 980 normal to the ab plane, with a harmonic mean of 0.55. Their density-of-states mass, with all bands and valleys, is 1.39 mₑ. At the edge's own wavevector, the next band of its spin lies 0.73 eV lower. Among the states within 0.1 eV of the edge, that vertical distance falls to about 0.55 eV.", "The magnetic cell is twice as large as the crystal's primitive cell. That folds the bands, so the next band can be the same one, brought from another wavevector.", "With a gap under 0.1 eV the masses are unsure, since a slight error in the levels could close it, or change a light mass greatly.", "The remaining notes are on the crystal's structure and ground state.", "The crystal's relaxation moved far from the starting structure.", "Another structure of this formula, one built by analogy with a form of CrTe₃, in space group P2_1/c, lies 102 meV per atom below the crystal.", "The magnetic order is undecided, since the lowest states are too close to rank with confidence.", "Calculated moments can open a gap as narrow as this crystal's in one that is really a metal, as r²SCAN's do in TaSe₂, though a real gap may also be wider."]}, "run_times": {"this_property": ["r²SCAN+rVV10 single point with band energies, 7 runs (16 atoms, 252 k-points, spin-polarised): from 23 s (bands at 1 k-point) to 90 s (bands at 320 k-points) on 16 vCPUs (AMD EPYC), summing to 7.2 min.", "BoltzTraP2, band interpolation and Boltzmann transport (16 atoms, 8 bands, 803 irreducible k-points): 24 s on 4 vCPUs (Intel Xeon).", "Together these used 1.9 vCPU-hours."]}}